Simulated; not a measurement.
{"formula": "PdTi2Se6", "space_group": "C2/m", "property": "optical response and colour of a metal", "method": {"name": "r²SCAN+rVV10", "program": "dft", "known_error": "In our tests on 21 metals, its reflectance near 633 nm missed the measured one by 4 percentage points in the median, but by 19 to 28 in copper, TiN and AuAl₂, and in an earlier test by 38 in VN."}, "notes": ["The spectrum is that of independent particles, without local fields or spin–orbit coupling. The free electrons' damping isn't calculated, but taken as 0.1 eV. The transitions between bands are smeared by 0.1 eV, and their lifetimes, which would smooth peaks and dips, are left out.", "A reflectance is a flat surface's at normal incidence, and the colour is that of its mirror reflection in daylight. They and ε are means over polarisations. The film is free-standing and has that mean ε, and the sunlight is AM1.5G. The sphere is far smaller than the wavelength, and a value for a range is a mean over photon energy. The dip is the lowest clear local minimum from 390 to 750 nm, and its place is only rough.", "The lowest plasmon is taken as the first energy at which ε₁ rises through zero with an ε₂ under 2, or under 5 if that zero is sharp. The strongest peak of energy loss can lie far higher."], "caution": "Some of these results are doubtful; see the notes after them.", "structure": {"cell": {"a": 12.518, "b": 3.286, "c": 10.631, "beta": 115.39}, "sites": [["Pd", "2a", 0, 0, 0], ["Ti", "4i", 0.3281, 0, 0.7201], ["Se", "4i", 0.0022, 0, 0.2327], ["Se", "4i", 0.2158, 0, 0.1227], ["Se", "4i", 0.3222, 0, 0.4556]], "relaxed_in": "r²SCAN+rVV10", "starting_structure": "a calculated one from the Alexandria database"}, "values": {"unscreened_plasma_energy_of_free_electrons_eV": 2.28, "least_unscreened_plasma_energy_over_polarisations_eV": 0.7, "polarisation_of_plasmon_and_onset": "in the direction in which the crystal conducts best", "lowest_plasmon_eV": 7.49, "interband_onset_eV": null, "reflectance_percent": {"450 nm": 39, "550 nm": 38, "633 nm": 38, "650 nm": 38}, "permittivity_at_633_nm": {"ε1": 9.4, "ε2": 8.2}, "dip_in_reflectance": {"wavelength_nm": 590, "reflectance_percent": 36}, "interband_ε2": {"0.5 eV": 19, "0.75 eV": 12, "1 eV": 13, "1.25 eV": 9.4, "1.5 eV": 6.6, "2 eV": 8.2, "3 eV": 12, "5 eV": 6.8}, "colour_CIELAB": {"L*": 67, "a*": 0, "b*": -2, "C*": 2}, "sunlight_absorbed_by_an_opaque_piece_percent": 58, "daylight_through_a_10_nm_film_percent": 38, "width_of_hyperbolic_range_eV": 0.19, "absorption_of_a_small_sphere_in_water_um2_per_um3": {"400 to 700 nm": 12, "700 to 1350 nm": 5.5}, "mean_interband_ε2_from_800_to_2500_nm": 12}, "ground_state": {"method": "r²SCAN+rVV10", "program": "dft", "energy_above_hull_meV_per_atom": 123, "magnetic_order": "none"}, "notes_on_the_results": {"notes": ["The free electrons' plasma energy is 2.28 eV (3.8 along b, 0.9 nearly perpendicular to the ab plane and 0.7 at 10° from a). The plasmon is given for light polarised in the direction in which the crystal conducts best. That polarisation's ε₁ first rises through zero at 1.98 eV, but with an ε₂ of 6.7 that is too damped to count as a plasmon. The lowest zero that is sharp, or has little loss, is the plasmon at 7.49 eV.", "Up to 8 eV, the mean ε₂ of the transitions between bands has a local peak of 13 at 3.6 eV. For light polarised in the direction in which the crystal conducts best, the ε₂ of the transitions between bands is already over 1 at 0.3 eV, the lowest energy that is looked at, so no onset is given. A clear window, in which it stays under 1 just above the plasmon, is looked for only where the plasmon lies under 5 eV.", "At 633 nm, by axis, ε is −0.24 + 6.9i along b, 11 + 5.6i along a and 17 + 12i perpendicular to the ab plane. Depending on the polarisation, the reflectance runs from 33 to 43%, a contrast of 10 points.", "Between 0.5 and 5 eV, a small sphere of it in water absorbs with its most prominent peak at 1.46 eV, where its cross-section for each volume is 8.7 μm² per μm³ and ε is −4.3 + 7.9i for the polarisation that absorbs most. By 5 eV that cross-section has risen further, to 74. The sphere's plasmon needs ε₁ near −3.5 and a small ε₂.", "From 1.20 eV to 1.39 eV the crystal is hyperbolic: ε₁ is negative for one polarisation and positive for another, and in both larger in size than ε₂. The loss matters least at 1.28 eV, where ε is −15 + 11i along b and 12 + 4.9i along a. Its lower end is set by the negative ε₁, and just beyond it ε is −20 + 20i along b. Its upper end is set by the negative ε₁, and just beyond it ε is −7.3 + 7.7i along b.", "Local fields would change ε most for light polarised perpendicular to its layers. Its free electrons move almost only along one direction. Such a metal often opens a gap by a Peierls distortion, which needs a larger cell or less symmetry than the relaxation allows."]}, "run_times": {"this_property": ["r²SCAN+rVV10 single point with independent-particle optics (9 atoms, 400 k-points, 142 bands, k·p interpolation between the k-points): 87 s on 16 vCPUs (Intel Xeon)."]}}